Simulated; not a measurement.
{"formula": "Mg2SnSiAs4", "space_group": "I-4", "property": "point defect", "of": {"defect": "C on As's site"}, "method": {"name": "DD-RSH-CAM supercell at one k-point, with the atoms held where r²SCAN+rVV10 left them after a search in PBEsol, and corrected for its size", "program": "VASP 6.6.1, with our DFT code for the band gap and the permittivities, and pydefect 0.10.1 for the correction", "known_error": "Four deep acceptors' levels were 0.4 to 1.2 eV deeper than measured."}, "notes": ["Charges from +1 to −1 were calculated, in a supercell of 48 atoms whose images lie 11.0 Å apart. There, at one mean-value k-point, away from Γ, VASP relaxed ten defect structures with PBEsol, and then, with r²SCAN+rVV10, the best at each charge that the defect held. A relaxation stops, often at its first step in the second functional, once it is predicted to gain under 4 meV more in the first or 8 meV in the second, and that gain is counted. One that runs out of steps may have up to 50 meV left. The size correction (after Kumagai and Oba) uses a static permittivity of 11.3 to 11.8 by axis.", "Only the nearest neighbours are listed, so longer bonds may be left out.", "The remaining notes are on the crystal's structure and ground state.", "The gap in r²SCAN+rVV10 is typically 20 to 30% too narrow, by our tests."], "caution": "Some of these results are doubtful; see the notes after them.", "values": {"host_band_gap_eV": 2.07, "stable_charges": [0, -1], "further_charges_may_be_stable": true, "transition_levels": [{"charges": "0/-1", "above_valence_band_eV": null, "below_conduction_band_eV": null}]}, "structure": {"cell": {"a": 5.979, "c": 11.294}, "sites": [["Mg", "2a", 0, 0, 0], ["Mg", "2c", 0, 0.5, 0.25], ["Sn", "2b", 0, 0, 0.5], ["Si", "2d", 0, 0.5, 0.75], ["As", "8g", 0.2297, 0.268, 0.8665]], "relaxed_in": "r²SCAN+rVV10", "starting_structure": "a calculated one from the Open Quantum Materials Database"}, "ground_state": {"method": "r²SCAN+rVV10", "program": "our DFT code", "energy_above_hull_meV_per_atom": 3, "magnetic_order": "none"}, "notes_on_the_results": {"notes": ["VASP then ran DD-RSH-CAM on two of the defect's structures and on the perfect cell, with the atoms held. Those are the states that were stable in r²SCAN or might become so, and the hybrid hasn't tested any other charge. The valence-band top is the perfect cell's highest level, moved by r²SCAN's step from its k-point to the true top, and the gap of 2.1 eV is DD-RSH-CAM's by our DFT code. These values leave out spin–orbit coupling, which narrows the ground state's gap by 0.06 eV. DD-RSH-CAM's share of exact exchange falls from 100% at short range to 11% at long range, which is the inverse of the crystal's electronic permittivity, and is half way between at 0.4 Å.", "A carrier is widely spread in the hybrid. In so small a cell its exchange with itself and the size correction then make its level too deep, so that isn't settled. In our tests such acceptors came out 0.15 to 0.35 eV deeper than measured.", "As the Fermi level rises through the gap, the defect's charge goes from 0 to −1. (0/−1) isn't settled, and came out 0.22 eV above the valence-band top and 1.85 eV below the conduction-band bottom. No positive state was found to be stable in the gap (but no starting structure put a second hole into the first one's distortion).", "Counting from the valence-band top, the study from r²SCAN+rVV10's energies, in HSE06's gap of 1.9 eV, has (0/−1) at 0.18 eV. That puts (0/−1) 1.71 eV below HSE06's conduction-band bottom. That study's energy at a charge of 0 isn't plain r²SCAN's, whose self-interaction tends to spread a carrier. The trapped hole's energy is taken from its orbital, as calculated in the same structure without that carrier.", "At a charge of −1, it has 1 Si at 1.83 Å, 2 Mg at 2.19 to 2.22 Å and 1 Sn at 2.19 Å, where As had 1 Si at 2.35 Å, 2 Mg at 2.59 to 2.63 Å and 1 Sn at 2.61 Å. At a charge of 0, with one unpaired electron and 51% of the atoms' spin on two As, it has 1 Si at 1.81 Å, 1 Sn at 2.19 Å and 2 Mg at 2.20 to 2.22 Å, where As had 1 Si at 2.35 Å, 2 Mg at 2.59 to 2.63 Å and 1 Sn at 2.61 Å.", "At a charge of 0 a carrier has a wide orbital, which in so small a cell gains up to 0.19 eV too much by exchange with itself, so it may be bound that much less."]}, "run_times": {"this_property": ["Our DFT code, r²SCAN DFPT permittivity and Born charges with their ground state (8 atoms, 75 k-points, 7×7×7 k-mesh for the density and further k-points of its own for the field's response): 33 s on 16 vCPUs (AMD EPYC).", "Our DFT code, RPA@r²SCAN dielectric matrix at one q-point with its ground state (8 atoms, 4 k-points, 842 empty bands, 150 eV screening cutoff): 15 s on 16 vCPUs (AMD EPYC).", "Our DFT code, DD-RSH-CAM single point (8 atoms, 4×4×4 k-mesh): 42 s on 16 vCPUs (AMD EPYC).", "Our DFT code, DD-RSH-CAM's screened stand-in single point with band energies (8 atoms, 4×4×4 k-mesh, bands at 3 k-points): 65 s on 16 vCPUs (AMD EPYC).", "Our DFT code, r²SCAN single point, 2 runs (8 atoms): 8 s (4×4×4 k-mesh) and 13 s (200 k-points) on 4 vCPUs (AMD EPYC).", "Our DFT code, r²SCAN single point with band energies, 2 runs (8 atoms, 4×4×4 k-mesh): 10 s (bands at 18 k-points) and 19 s (bands at 62 k-points) on 4 vCPUs (AMD EPYC).", "Our DFT code, HSE06 single point with band energies (8 atoms, 4×4×4 k-mesh, bands at 3 k-points): 59 s on 16 vCPUs (AMD EPYC).", "Our DFT code, r²SCAN single point with band energies (8 atoms, 5×5×5 k-mesh, bands at 4 k-points): 9 s on 4 vCPUs (AMD EPYC).", "Our DFT code, r²SCAN DFPT Γ-point phonons, permittivity and Born charges with their ground state (8 atoms, 75 k-points, 7×7×7 k-mesh for the density and further k-points of its own for the field's response): 69 s on 16 vCPUs (AMD EPYC).", "pydefect, finite-size charge corrections, 13 runs: 2 to 3 s each on 4 vCPUs (AMD EPYC), summing to 31 s.", "Its runs, timed or not, include those on the perfect crystal, and the semilocal search for the defect's structures."]}}